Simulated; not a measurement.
{"formula": "CaYGa2Al2", "space_group": "P-3m1", "property": "electric field gradients and quadrupole couplings", "method": {"name": "r²SCAN", "program": "dft", "known_error": "In our tests on 74 crystals, 83 quadrupole couplings of various elements lay typically 10% from the measured ones, and within 25% four times in five, though small ones can be far off."}, "notes": ["The gradients are for atoms at rest. Vzz is the tensor's principal value of largest size. A coupling is the size of eQVzz/h, for the isotope's tabulated quadrupole moment Q (Stone, IAEA, INDC(NDS)-0833, 2021)."], "caution": "Some of these results are doubtful; see the notes after them.", "values": {"sites": {"Ca": {"Vzz_1e21_V_per_m2": -0.17, "asymmetry": 0.0, "isotope": "43Ca", "quadrupole_coupling_size_MHz": 0.171, "highest_NQR_line_MHz": 0.037}, "Y": {"Vzz_1e21_V_per_m2": 1.63, "asymmetry": 0.0}, "Ga": {"Vzz_1e21_V_per_m2": 4.15, "asymmetry": 0.0, "isotope": "69Ga", "quadrupole_coupling_size_MHz": 17.2, "highest_NQR_line_MHz": 8.59}, "Al": {"Vzz_1e21_V_per_m2": 1.25, "asymmetry": 0.0, "Vzz_axis": "along c", "isotope": "27Al", "quadrupole_coupling_size_MHz": 4.44, "highest_NQR_line_MHz": 1.33}}}, "structure": {"cell": {"a": 4.271, "c": 8.617}, "sites": [["Ca", "1a", 0, 0, 0], ["Y", "1b", 0, 0, 0.5], ["Ga", "2d", "1/3", "2/3", 0.2667], ["Al", "2d", "1/3", "2/3", 0.7365]], "relaxed_in": "r²SCAN", "starting_structure": "a calculated one from the Alexandria database"}, "ground_state": {"method": "r²SCAN", "program": "dft", "energy_above_hull_meV_per_atom": 49, "magnetic_order": "none"}, "notes_on_the_results": {"notes": ["By Löwdin's projections, Al's p orbital along the axis of Vzz holds 0.83 electrons, and the two across it 0.75 each on average. These counts move charge from anions to cations, so they compare only between sites with like neighbours, and to about 0.03 electron. In our tests an imbalance of under 0.2 electron followed the gradient poorly.", "At Ca, Y and Ga, a coarser mesh of k-points may change the gradient by up to a quarter, or by 0.04 × 10²¹ V/m² where it is small."]}, "run_times": {"this_property": ["r²SCAN single point with electric field gradients (6 atoms, 3,630 k-points): 10 s on 16 vCPUs (AMD EPYC).", "r²SCAN single point with electric field gradients (6 atoms, 1,800 k-points): 13 s on 4 vCPUs (AMD EPYC).", "r²SCAN single point (6 atoms, 882 k-points): 17 s on 4 vCPUs (AMD EPYC).", "Together these used 4.7 vCPU-minutes."]}}